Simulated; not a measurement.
{"formula": "Ti2NbIr", "space_group": "Ama2", "property": "orbital make-up of the electronic states", "method": {"name": "r²SCAN, with Löwdin's projections of the states", "program": "our DFT code", "known_error": "In our tests on 61 crystals, our DFT code and VASP agreed within 0.05 eV on a centre and 1 point on a share nine times in ten, but another choice of orbitals often changes a share by 10 to 60% of itself, and typically moves a centre by 0.1 eV, or by 0.3 for an early metal's d and 0.7 for a metal's p."}, "notes": ["Our DFT code projects the states on free atoms' orbitals, made orthogonal by Löwdin's method, and our own script averages over energy, so counts and shares are approximate.", "A shell's centre is the mean energy of the middle 80% of its filled states, over all its element's atoms, and its marks are the means around their 10% and 90% points. Its count includes its share of the bonds, so a formally empty shell has one too.", "Energies are from the Fermi level, and states are counted down to −12 eV, or −17 for Ti 3d and Nb 4d. A shell may have gaps between its marks, so its centre is a mean and needn't be a level. Weight in a distant band can pull a mark far out, and the centre too.", "Densities of states are of both spins, and are converged to about 5%, except beside narrow peaks and in dips. Those at the Fermi level are averaged over about 0.1 eV, so beside a steep edge they take in its tail.", "The rest of the states lies in shells that aren't named, such as most elements' outer s, or in no orbital, as between the atoms. Most metals' empty p shells aren't projected on, so their neighbours' counts and shares take in part of that weight.", "These states are calculated without spin–orbit coupling, which would split Ir 5d."], "caution": "The crystal's structure or ground state is in some doubt; see the notes after the results.", "structure": {"cell": {"a": 5.097, "b": 7.109, "c": 7.092}, "sites": [["Ti", "4a", 0, 0, 0], ["Ti", "4b", 0.25, 0.1233, 0.3705], ["Nb", "4b", 0.25, 0.3725, 0.1201], ["Ir", "4b", 0.25, 0.2479, 0.7466]], "relaxed_in": "r²SCAN", "starting_structure": "a calculated one from the Open Quantum Materials Database"}, "values": {"filled_shells": {"Ti 3d": {"electrons_per_atom": 2.9, "centre_eV": -1.46, "lower_mark_eV": -3.9, "upper_mark_eV": -0.2}, "Nb 4d": {"electrons_per_atom": 4.4, "centre_eV": -2.01, "lower_mark_eV": -4.3, "upper_mark_eV": -0.4}, "Ir 5d": {"electrons_per_atom": 7.9, "centre_eV": -3.22, "lower_mark_eV": -4.1, "upper_mark_eV": -1.6}}, "states_at_the_fermi_level_per_eV_per_atom": 0.77, "mean_states_per_eV_per_atom_in_ranges_from_the_fermi_level": {"−1.5 to 0 eV": 1.27, "−0.3 to 0 eV": 1.19, "0 to 0.3 eV": 0.62, "0 to 1.5 eV": 0.83}, "shares_at_the_fermi_level_percent": {"Ti 3d": 53, "Nb 4d": 22, "Ir 5d": 10, "the rest": 15}, "states_at_the_fermi_level_per_eV_per_atom_of_its_element": {"Ti 3d": 0.83, "Nb 4d": 0.67, "Ir 5d": 0.32}}, "ground_state": {"method": "r²SCAN", "program": "our DFT code", "energy_above_hull_meV_per_atom": 0, "magnetic_order": "antiferromagnetic", "kind_of_order_is_decided_in_this_method": false}, "notes_on_the_results": {"notes": ["Within 1.5 eV of the Fermi level the density of states, per eV and atom and averaged over about 0.1 eV, is highest (1.69) at −1.00 eV. It stays above half of that from −1.33 to −0.03 eV. Within 1.5 eV of the Fermi level it is lowest (0.48) at +0.65 eV.", "The remaining notes are on the crystal's structure and ground state.", "Learned potentials relaxed some other structures of this formula and put them higher, and DFT didn't calculate them, so one may still be lower.", "The magnetic order is undecided, since the lowest states are too close to rank with confidence. DFT often gives a metal weak moments that the real one lacks, so this one's may not be real."]}, "run_times": {"this_property": ["Our DFT code, r²SCAN single point with density of states (16 atoms, 175 k-points, 1,300-point k-mesh for the density of states, spin-polarised): 1.9 min on 16 vCPUs (AMD EPYC)."]}}